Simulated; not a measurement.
{"formula": "LaRh6Ge4", "space_group": "P-6m2", "property": "surface energy and work function", "of": {"face": "(0 0 0 1)", "terminations": ["Rh3Ge3, with LaRh3Ge at 1.94 Å beneath it as cut", "LaRh3Ge, with Rh3Ge3 at 1.94 Å beneath it as cut"]}, "method": {"name": "r²SCAN on a slab", "program": "dft", "known_error": "In our r²SCAN tests, work functions were 0.2 eV too low on average and up to 0.7 (37 faces of 16 crystals), and five elements' mean surface energies within 21% of measurement; compounds' are untested."}, "notes": ["The surface stress is rough: in our test on one face of a metal, it went from 0.8 to 1.9 N/m with the mesh and the thickness.", "The slab's two sides differ, so its energy and stress are their means, and any pair of numbers is in the order of the terminations.", "The slab is bare and stoichiometric. A learned potential (PET-OMat) chose its cut and starting positions, from which r²SCAN relaxed it, with its middle held. A reconstruction may have been missed, and no other thickness was tried."], "structure": {"cell": {"a": 7.175, "c": 3.883}, "sites": [["La", "1a", 0, 0, 0], ["Rh", "3j", 0.5329, 0.4671, 0], ["Rh", "3k", 0.2013, 0.7987, 0.5], ["Ge", "1c", "1/3", "2/3", 0], ["Ge", "3k", 0.7999, 0.2001, 0.5]], "relaxed_in": "r²SCAN", "starting_structure": "a calculated one from the Materials Project", "slab": {"atoms": 33, "thickness_A": 11.6, "surface_cell": {"a": 7.17, "b": 7.17, "gamma": 120.0}}}, "values": {"mean_surface_energy_J_per_m2": 1.89, "work_function_eV": [4.82, 3.69], "mean_tensile_surface_stress_averaged_over_directions_N_per_m": 2.7, "outer_atoms_move_out_from_slab_middle_A": [{"Rh": -0.08, "Ge": 0.01}, {"La": 0.03, "Rh": -0.14, "Ge": 0.03}]}, "ground_state": {"method": "r²SCAN", "program": "dft", "energy_above_hull_meV_per_atom": 0, "magnetic_order": "none"}, "notes_on_the_results": {"notes": ["The cut breaks 20.2 Rh–Ge (2.54 to 2.55 Å), 13.5 Rh–Rh (2.92 Å), 6.7 La–Ge (3.15 Å), 6.7 La–Rh (3.17 Å) and 2.2 La–La (3.88 Å) bonds per nm², for the two new faces together."]}, "run_times": {"this_property": ["The learned potential PET-OMat, first guess at the structure, which DFT may not use (11 atoms): 10 s on 4 vCPUs (AMD EPYC).", "The learned potential PET-OMat, screening and relaxations of candidate slabs, 3 runs (at most 112 atoms): from 26 s (1 face) to 3.0 min (11 faces) on 16 vCPUs, summing to 5.2 min.", "r²SCAN relaxation in a fixed cell, 2 runs (cell with vacuum, 5 steps): 51 s (44 atoms, 30 k-points) and 3.1 min (55 atoms, 36 k-points) on 16 vCPUs (AMD EPYC).", "r²SCAN single point (55 atoms, 64 k-points, cell with vacuum): 2.4 min on 16 vCPUs (AMD EPYC).", "r²SCAN single point, 3 runs: from 2.6 min (44 atoms, 56 k-points, cell with vacuum) to 4.4 min (22 atoms, 616 k-points) on 4 vCPUs, summing to 11 min.", "r²SCAN relaxation in a fixed cell, 2 runs (cell with vacuum): 36 s (33 atoms, 36 k-points, 6 steps) and 45 s (22 atoms, 60 k-points, 5 steps) on 16 vCPUs (AMD EPYC).", "r²SCAN single point, 2 runs (cell with vacuum): 28 s (33 atoms, 64 k-points) and 33 s (22 atoms, 112 k-points) on 16 vCPUs (AMD EPYC).", "r²SCAN single point, 2 runs (11 atoms): 41 s (1,088 k-points) and 2.3 min (1,232 k-points) on 4 vCPUs (AMD EPYC).", "Together these used 4.6 vCPU-hours.", "These runs were for 4 cuts of its faces together."]}}